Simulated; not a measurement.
{"formula": "CrI2", "space_group": "Cmc2_1", "property": "refractive index and optical absorption", "method": {"name": "r²SCAN+U+rVV10 by independent particles, moved to HSE06's gap, without excitons, local fields, phonons or spin–orbit coupling", "program": "dft", "known_error": "We have no test on magnets, and in our tests on 54 other crystals with direct gaps over 1.2 eV, it missed the refractive index measured below the gap by 3% on average."}, "notes": ["In a magnet one shift for all transitions is crude, and those within an ion's own shell, which colour many such crystals, are missing. Local fields would lower the index and the absorption most for light polarised perpendicular to its layers. In our tests on four layered semiconductors, that index less the one within the layers was 0.2 to 0.6 too high, so a large birefringence may be half the real one, and a small one many times too small or of the wrong sign. If p, d or f levels of I form a band edge, spin–orbit coupling mixes them, which can brighten a weak or forbidden transition, though not one that parity forbids.", "The onsets share the error of HSE06's gap. In our tests on 44 magnetic insulators of 3d metals, HSE06 missed the measured gap, mostly an edge of absorption, by 0.7 eV on average, and was usually too wide.", "The remaining notes are on the crystal's structure and ground state.", "In our tests on five chlorides and bromides, the gap in r²SCAN with a U was up to 1.5 eV too narrow.", "r²SCAN+U+rVV10 can choose the wrong magnetic order, or give one to a crystal that really has none."], "caution": "The crystal's structure or ground state is in some doubt; see the notes after the results.", "structure": {"cell": {"a": 3.945, "b": 7.559, "c": 13.557}, "sites": [["Cr", "4a", 0, 0.1632, 0], ["I", "4a", 0, 0.2065, 0.378], ["I", "4a", 0, 0.4679, 0.6219]], "relaxed_in": "r²SCAN+U+rVV10 (U = 1 eV on Cr)", "starting_structure": "a calculated one from the Materials Project"}, "values": {"refractive_index_at_long_wavelengths": 2.16, "electronic_permittivity": 4.69, "refractive_index_at_589_nm": 2.29, "refractive_index_at_589_nm_by_polarisation": {"along a": 2.38, "along b": 2.24, "along c": 2.25}, "birefringence_at_long_wavelengths": 0.145, "birefringence_at_589_nm": 0.142, "abbe_number": null, "onset_of_direct_absorption_at_1_per_μm_eV": 2.61, "onset_above_band_gap_eV": 0.13, "onset_of_direct_absorption_at_10_per_μm_eV": 2.67, "direct_absorption_at_589_nm_per_μm": 0, "efficiency_of_an_ideal_solar_cell_0.5_μm_thick_by_direct_absorption_percent": 9.1}, "ground_state": {"method": "r²SCAN+U+rVV10", "program": "dft", "energy_above_hull_meV_per_atom": 0, "magnetic_order": "antiferromagnetic"}, "notes_on_the_results": {"notes": ["Every transition is moved up by 1.29 eV, which makes the least direct gap 2.61 eV, as in HSE06. The band gap in HSE06 is 2.48 eV, and without phonons nothing is absorbed between the two.", "The transition across r²SCAN+U+rVV10's least direct gap is weak: its Kane energy 2|p|²/m is 0.16 eV, as a mean over polarisations (0.00 along a, 0.48 along b and 0.00 along c). The first transition at that point whose mean Kane energy is 1 eV or more lies 1.86 eV higher. But absorption is strong just above that gap, so the transition across the least direct gap doesn't describe the edge.", "The polarisations' onsets lie close together: their spread, from where one reaches 1 per μm to where all do, is 0.05 eV.", "Up to 10 eV, the mean ε₂, smoothed by 0.1 eV, has peaks of 1.4 at 2.7 eV, 2.9 at 4.4 eV, 7.2 at 6.8 eV and 5.6 at 9.3 eV.", "The mean index rises by 0.2322 from 656 to 486 nm, for an Abbe number of 5.6, which doesn't count, since the crystal absorbs at or near those wavelengths.", "Sunlight (AM1.5G) offers 6.5 mA/cm² above the band gap of 2.48 eV, of which a film 500 nm thick on a mirror, with no reflection at its front, absorbs 4.5 by direct transitions. With only the radiative loss of a perfect absorber with that gap, a film's efficiency would be 9.1%.", "The remaining notes are on the crystal's structure and ground state.", "The crystal's relaxation moved far from the starting structure.", "The lowest calculated mixture of competing phases rests on the fitted energy of Cr, with which that metal's compounds are usually off by 0.1 eV for each of its atoms, and seldom by over 0.3. Alloys and other metal-rich compounds of Cr are left out in r²SCAN+U+rVV10, and one of them might lower the mixture."]}, "run_times": {"this_property": ["HSE06 single point with band energies (12 atoms, 24 k-points, bands at 7 k-points, spin-polarised): 66 s on 16 vCPUs (Intel Xeon Platinum 8375C).", "r²SCAN+U+rVV10 single point with independent-particle optics (12 atoms, 120 k-points, 60-point k-mesh for the optics, 186 bands, k·p interpolation between the k-points, spin-polarised): 74 s on 16 vCPUs (AMD EPYC).", "r²SCAN+U+rVV10 single point with independent-particle optics (12 atoms, 120 k-points, 1 k-point for the optics, 41 empty bands, spin-polarised): 49 s on 16 vCPUs (AMD EPYC).", "Together these used 50 vCPU-minutes."]}}